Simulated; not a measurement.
{"formula": "Cu6CoO8", "space_group": "Fm-3m", "property": "orbital make-up of the electronic states", "method": {"name": "r²SCAN+U (U = 3 eV on Cu and 2.3 eV on Co), with Löwdin's projections of the states", "program": "our DFT code", "known_error": "In our tests on eleven compounds of Cr to Ni, VASP's U, which acts on other orbitals than our DFT code's, gave the d states 1 to 9 points more of the valence edge, in one made the lowest empty state another band's, and moved the d states' centre up by up to 0.4 eV and the anion's p down by up to 0.6 in the five where those were compared, while another choice of orbitals often changes a share by 10 to 60% of itself."}, "notes": ["Our DFT code projects the states on free atoms' orbitals, made orthogonal by Löwdin's method, and our own script averages over energy, so counts and shares are approximate.", "A shell's centre is the mean energy of the middle 80% of its filled states, over all its element's atoms, and its marks are the means around their 10% and 90% points. Its count includes its share of the bonds, so a formally empty shell has one too.", "What a shell has below the lowest energy that is counted, as in the 2s bands of N, O and F, is left out, so its count can be short.", "Energies are from the Fermi level, and states are counted down to −12 eV. A shell may have gaps between its marks, so its centre is a mean and needn't be a level. Weight in a distant band can pull a mark far out, and the centre too.", "The U lowers the filled states of the shell that it acts on and raises the empty ones, so these figures depend on its size.", "Densities of states are of both spins, and are converged to about 5%, except beside narrow peaks and in dips. Those at the Fermi level are averaged over about 0.1 eV, so beside a steep edge they take in its tail.", "The rest of the states lies in shells that aren't named, such as most elements' outer s, or in no orbital, as between the atoms. Most metals' empty p shells aren't projected on, so their neighbours' counts and shares take in part of that weight.", "The remaining notes are on the crystal's structure and ground state.", "r²SCAN+U can choose the wrong magnetic order, or give one to a crystal that really has none."], "caution": "The crystal's structure or ground state is in some doubt; see the notes after the results.", "values": {"filled_shells": {"Cu 3d": {"electrons_per_atom": 9.2, "centre_eV": -4.45, "lower_mark_eV": -6.6, "upper_mark_eV": -2.6}, "Co 3d": {"electrons_per_atom": 7.2, "centre_eV": -2.37, "lower_mark_eV": -5.1, "upper_mark_eV": -0.7}, "O 2p": {"electrons_per_atom": 5.1, "centre_eV": -4.0, "lower_mark_eV": -6.9, "upper_mark_eV": -1.2}}, "states_at_the_fermi_level_per_eV_per_atom": 0.23, "mean_states_per_eV_per_atom_in_ranges_from_the_fermi_level": {"−1.5 to 0 eV": 0.4, "−0.3 to 0 eV": 0.16, "0 to 0.3 eV": 0.15, "0 to 1.5 eV": 0.24}, "shares_at_the_fermi_level_percent": {"O 2p": 67, "Cu 3d": 29, "Co 3d": 1, "the rest": 4}, "states_at_the_fermi_level_per_eV_per_atom_of_its_element": {"Cu 3d": 0.17, "Co 3d": 0.017, "O 2p": 0.29}}, "structure": {"cell": {"a": 9.028}, "sites": [["Cu", "24d", 0, 0.25, 0.25], ["Co", "4a", 0, 0, 0], ["O", "32f", 0.1403, 0.1403, 0.1403]], "relaxed_in": "r²SCAN+U (U = 3 eV on Cu and 2.3 eV on Co)", "starting_structure": "a calculated one, made by putting other elements into a structure from the Materials Project or the Crystallography Open Database and relaxing it with the learned potential PET-OMat"}, "ground_state": {"method": "r²SCAN+U", "program": "our DFT code", "energy_above_hull_meV_per_atom": 90, "magnetic_order": "ferrimagnetic", "kind_of_order_is_decided_in_this_method": false}, "notes_on_the_results": {"notes": ["Within 1.5 eV of the Fermi level the density of states, per eV and atom and averaged over about 0.1 eV, is highest (0.99) at −0.70 eV. It stays above half of that from −0.93 to −0.53 eV. Unaveraged, it is under 0.002, as in a gap or a very light band, from about −1.62 to −1.42 eV.", "The remaining notes are on the crystal's structure and ground state.", "The magnetic order is undecided, since the lowest states are too close to rank with confidence.", "The Co ions lie on a symmetry axis and, by a rough count from the net moment, may have their d level partly filled. Uniform strains that split it led to no clearly lower state, but no run started from a Jahn–Teller distortion that alternates from ion to ion. So r²SCAN+U could have missed a gap that needs such a distortion, or an order of the orbitals or charges.", "The electrons with a U may settle in several states, and this is the lowest that a search found in this cell.", "The crystal comes out as a metal with its U, which suits insulators: a U favours moments, and an order of charges or orbitals that would open a gap can be missed."]}, "run_times": {"this_property": ["Our DFT code, r²SCAN+U single point with density of states (15 atoms, 7×7×7 k-mesh, 13×13×13 k-mesh for the density of states, spin-polarised): 36 s on 16 vCPUs (Intel Xeon)."]}}